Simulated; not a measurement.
{"formula": "MgNi6Sn", "space_group": "P-6m2", "property": "Mössbauer parameters", "of": {"nucleus": "119Sn"}, "method": {"name": "r²SCAN", "program": "dft", "known_error": "In our tests its isomer shifts missed 27 measured ones by 0.12 mm/s on average, and its splittings were typically a quarter off, and too large for tin(II)."}, "notes": ["The parameters are for atoms at rest. Velocities are for the γ ray of 23.87 keV. The splitting has the sign of eQVzz, for the excited level's tabulated quadrupole moment Q of −132 mb (Stone, IAEA, INDC(NDS)-0833, 2021).", "The hyperfine field rests on the calculated magnetic order, leaves out its orbital and dipolar parts, and isn't given as a value. At Sb in Pd₂MnSb it was 15% too large (Phys. Rev. C 13, OSTI 7362589).", "The isomer shift is against CaSnO₃ or SnO₂, from the density at the nucleus by a straight line that is fitted to the measured shifts of 27 sites. How well it ranks similar crystals hasn't been tested.", "Spin–orbit coupling is left out, which can move the gradients at and beside Sn. In our tests it moved some heavy elements' by next to nothing, and Bi's in Bi₂Se₃ by over half.", "The gradients are those of the magnetic state, whose order, uneven filling of the orbitals or slight distortion can give a site a gradient or an asymmetry that the structure's symmetry forbids."], "caution": "The crystal's structure or ground state is in some doubt; see the notes after the results.", "values": {"sites": {"Sn": {"isomer_shift_mm_per_s": 1.27, "quadrupole_splitting_mm_per_s": -0.11, "Vzz_1e21_V_per_m2": 1.17, "asymmetry": 0.74, "Vzz_axis": "at right angles to c", "contact_hyperfine_field_T": null}}}, "structure": {"cell": {"a": 5.221, "c": 4.147}, "sites": [["Mg", "1a", 0, 0, 0], ["Ni", "3j", 0.5096, 0.4904, 0], ["Ni", "3k", 0.826, 0.174, 0.5], ["Sn", "1d", "1/3", "2/3", 0.5]], "relaxed_in": "r²SCAN", "starting_structure": "a calculated one from the Alexandria database"}, "ground_state": {"method": "r²SCAN", "program": "dft", "energy_above_hull_meV_per_atom": 47, "magnetic_order": "antiferromagnetic", "kind_of_order_is_decided_in_this_method": false}, "notes_on_the_results": {"notes": ["At Sn, a coarser mesh of k-points changes the quadrupole splitting by 0.01 mm/s.", "At Sn the calculation gives a contact hyperfine field of size 2.3 T.", "By Löwdin's projections, Sn's valence shell holds 1.46 s and 3.27 p electrons, of which the p orbital along the axis of Vzz holds 1.07 electrons, and the two across it 1.10 each on average. These counts move charge from anions to cations, so they compare only between sites with like neighbours, and to about 0.03 electron. In our tests an imbalance of under 0.2 electron followed the gradient poorly. In a few test crystals an s electron was worth about +3.6 mm/s of shift, and a p electron −0.4.", "The remaining notes are on the crystal's structure and ground state.", "The magnetic order is undecided, since the lowest states are too close to rank with confidence. DFT often gives a metal weak moments that the real one lacks, so this one's may not be real.", "In its magnetic order, a distortion strains the crystal by up to 0.4% and shifts atoms by up to 0.02 Å, which is averaged out in the structure that is given."]}, "run_times": {"this_property": ["r²SCAN single point with electric field gradients, 2 runs (16 atoms, spin-polarised): 46 s (448 k-points) and 1.7 min (936 k-points) on 16 vCPUs (AMD EPYC).", "r²SCAN single point (16 atoms, 600 k-points, spin-polarised): 1.9 min on 16 vCPUs (AMD EPYC).", "Together these used 70 vCPU-minutes."]}}